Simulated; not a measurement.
{"formula": "ZnFe2(SO4)4·14H2O", "space_group": "P-1", "property": "magnetic ground state among collinear orders", "method": {"name": "r²SCAN+U+rVV10 (U = 2.5 eV on Fe)", "program": "dft", "known_error": "On oxides and halides with a U in our tests, it told rightly whether a magnet has a net moment or is an antiferromagnet in 158 of 184, missed measured ordered moments by 0.3 μB on average, and gave an order to 10 of 11 that really have none. Its competing phases and elements may have used any of our builds. Put on one zero, their energies agreed within 0.13 meV per atom in nine of ten, but about one magnetic run in fifty ended in another state."}, "notes": ["The moments are spins alone, and a site's is that within a sphere whose radius is about 0.4 of its atom's shortest bond.", "A label such as O6 counts that element's sites, in the structure's order.", "In our tests on oxides, the gap in r²SCAN with a U missed measured ones by 0.5 eV on average, and was about as often too wide as too narrow."], "caution": "Some of these results are doubtful; see the notes after them.", "structure": {"cell": {"a": 6.355, "b": 6.267, "c": 14.896, "alpha": 87.03, "beta": 91.93, "gamma": 79.75}, "sites": [["Zn", "1a", 0, 0, 0], ["Fe", "2i", 0.3979, 0.3483, 0.3168], ["H", "2i", -0.0007, 0.7578, 0.1631], ["H", "2i", 0.0241, 0.3801, 0.2341], ["H", "2i", 0.0891, 0.138, 0.2756], ["H", "2i", 0.165, 0.2493, 0.111], ["H", "2i", 0.1901, 0.3444, 0.0119], ["H", "2i", 0.189, 0.3133, 0.4754], ["H", "2i", 0.2269, 0.8206, 0.1454], ["H", "2i", 0.2464, 0.5007, 0.6211], ["H", "2i", 0.2955, 0.9922, 0.6768], ["H", "2i", 0.2858, 0.0822, 0.4432], ["H", "2i", 0.3049, 0.6833, 0.5524], ["H", "2i", 0.3404, 0.7359, 0.9488], ["H", "2i", 0.3912, 0.9693, 0.9236], ["H", "2i", 0.4767, 0.0494, 0.7419], ["S", "2i", 0.0934, 0.7723, 0.3855], ["S", "2i", 0.3714, 0.4019, 0.8378], ["O", "2i", 0.0239, 0.0316, 0.665], ["O", "2i", 0.0542, 0.3614, 0.5779], ["O", "2i", 0.0754, 0.8494, 0.1262], ["O", "2i", 0.1009, 0.2699, 0.0505], ["O", "2i", 0.1713, 0.4126, 0.7829], ["O", "2i", 0.1484, 0.2585, 0.2453], ["O", "2i", 0.2303, 0.8338, 0.4583], ["O", "2i", 0.2348, 0.6448, 0.3206], ["O", "2i", 0.2933, 0.2388, 0.4352], ["O", "2i", 0.3151, 0.8877, 0.9644], ["O", "2i", 0.3348, 0.455, 0.9307], ["O", "2i", 0.3451, 0.6025, 0.6113], ["O", "2i", 0.4522, 0.9672, 0.6884], ["O", "2i", 0.4939, 0.5672, 0.7989], ["O", "2i", 0.5006, 0.1809, 0.8336]], "relaxed_in": "r²SCAN+U+rVV10 (U = 2.5 eV on Fe)", "starting_structure": "a calculated one from the Materials Project"}, "values": {"magnetic_order": "antiferromagnetic", "kind_of_order_is_decided_in_this_method": false, "net_moment_μB_per_formula_unit": 0.0, "site_moments_μB": {"Fe": [4.05, -4.05], "O6": [0.03, -0.03], "O8": [0.08, -0.08], "O9": [0.03, -0.03], "O12": [0.04, -0.04], "O13": [0.03, -0.03], "O14": [0.08, -0.08]}, "list_of_orders": [{"order": "spins opposed in all of the Fe–Fe pairs at 6.05 Å, all at 6.27 Å, none at 6.35 Å and all at 9.71 Å", "energy_meV_per_magnetic_atom": -0.2}, {"order": "spins opposed in all of the Fe–Fe pairs at 6.05 Å, all at 6.27 Å, none at 6.35 Å and none at 9.71 Å", "energy_meV_per_magnetic_atom": -0.2}, {"order": "spins opposed in none of the Fe–Fe pairs at 6.05 Å, none at 6.27 Å, all at 6.35 Å and all at 9.71 Å", "energy_meV_per_magnetic_atom": -0.1}, {"order": "the ground state's order (spins opposed in all of the Fe–Fe pairs at 6.05 Å, none at 6.27 Å, none at 6.35 Å and all at 9.71 Å)", "energy_meV_per_magnetic_atom": -0.1}, {"order": "parallel spins", "energy_meV_per_magnetic_atom": 0}]}, "ground_state": {"method": "r²SCAN+U+rVV10", "program": "dft", "energy_above_hull_meV_per_atom": 1}, "notes_on_the_results": {"notes": ["By their coarse meshes of k-points, the list's energies can be several meV off.", "The lowest orders that were compared lie within 1 meV per magnetic atom of each other, so in this method the crystal would order only below about 10 K, if at all, unless other pairs of spins couple more strongly.", "The magnetic order is undecided, since the lowest states are too close to rank with confidence. One of them has a net moment of 10.0 μB per formula unit, and the values are for another. Spins are opposed in all of the Fe–Fe pairs at 6.05 Å and in none at 6.27 Å. The spins form alternating (001) layers, 5.4 to 9.4 Å apart. With its spins parallel, the net moment is 10.00 μB per formula unit, which counts the spin outside the spheres too.", "This is the lowest state found from 17 collinear starts. The list's distances and energies, per Fe, are from rougher runs with fewer k-points, on the structure relaxed from parallel spins. With the full k-points, and relaxed only where that promised a gain, this state lies 0.1 meV per Fe below parallel spins. Relaxing this order promised next to no gain, so its structure is the one to which the parallel start relaxed. The list leaves out further states, from −0.1 up."]}}